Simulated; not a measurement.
{"formula": "Ca2SbF", "space_group": "Cmce", "property": "Bader charges", "method": {"name": "r²SCAN+rVV10, with Bader's analysis of the density", "program": "our DFT code", "known_error": "In our tests on over 100 crystals, our DFT code's and VASP's mean charges of an element differed by 0.01 e in the median, and by about 0.3 e at most, in perchlorates, where our DFT code's match a calculation with all the electrons."}, "notes": ["A Bader charge is not an oxidation state: in a salt it's usually smaller, and in an alloy it also counts how the atoms share the space.", "Our own script averages the atoms' charges, and gives any maximum of the density on a bond between two like atoms of a non-metal or metalloid to those atoms.", "The values leave out spin–orbit coupling.", "The remaining notes are on the crystal's structure and ground state.", "The gap in r²SCAN+rVV10 is typically 20 to 30% too narrow, by our tests."], "structure": {"cell": {"a": 6.708, "b": 13.406, "c": 8.82}, "sites": [["Ca", "8e", 0.25, 0.1541, 0.25], ["Ca", "8f", 0, 0.1148, 0.6081], ["Sb", "8f", 0, 0.1668, 0.9416], ["F", "8f", 0, 0.0569, 0.3593]], "relaxed_in": "r²SCAN+rVV10", "starting_structure": "a calculated one from the Alexandria database"}, "values": {"mean_charges_e": {"Ca": 1.46, "Sb": -2.03, "F": -0.89}, "mean_basin_volumes_Å3": {"Ca": 14.4, "Sb": 54.1, "F": 16.2}}, "ground_state": {"method": "r²SCAN+rVV10", "program": "our DFT code", "energy_above_hull_meV_per_atom": 83, "magnetic_order": "none"}, "run_times": {"this_property": ["Our DFT code, r²SCAN+rVV10 single point with Bader charges (16 atoms, 120 k-points): 14 s on 16 vCPUs (AMD EPYC)."]}}